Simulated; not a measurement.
{"formula": "BeIn2Br4", "space_group": "P2_1/m", "property": "spin–orbit splittings at the band edges", "method": {"name": "r²SCAN with spin–orbit coupling", "program": "dft", "known_error": "In our tests on 11 semiconductors with no atom heavier than tellurium, r²SCAN's split-off energies were typically 5% under the measured ones (in Carrier and Wei, arXiv:cond-mat/0403409), while its gaps are usually too narrow, and its spin splittings have had only one test against measurement (Sakano et al., arXiv:1205.3005)."}, "notes": ["The bands, and so the gap, were made self-consistent with spin–orbit coupling, with no atom moved.", "The crystal has an inversion, which with time reversal keeps every level twofold, so no band's spins are split.", "Coordinates of k are in the reciprocal axes of the conventional cell.", "The remaining notes are on the crystal's structure and ground state.", "The gap of a halide in r²SCAN+rVV10 is typically 25 to 35% too narrow, by our tests."], "structure": {"cell": {"a": 6.686, "b": 7.037, "c": 9.366, "beta": 110.11}, "sites": [["Be", "2e", 0.1835, 0.25, 0.2757], ["In", "2e", 0.6989, 0.25, 0.9115], ["In", "2e", 0.7932, 0.25, 0.4662], ["Br", "2e", 0.3447, 0.25, 0.5245], ["Br", "2e", 0.4126, 0.25, 0.1571], ["Br", "4f", 0.0251, 0.5024, 0.7921]], "relaxed_in": "r²SCAN+rVV10", "starting_structure": "a guess, made by putting other elements into another crystal's structure, and relaxing or resizing it with learned potentials"}, "values": {"r²SCAN_gap_without_the_coupling_eV": 2.83, "r²SCAN_gap_with_the_coupling_eV": 2.79, "valence_top_at": "zone-boundary point k = (0.5, 0, 0)", "conduction_bottom_at": "near k = (0.5, 0.33, 0)", "valence_spin_splitting_meV": 0, "valence_spin_splitting_coefficient_α_eV_Å": 0, "conduction_spin_splitting_meV": 0, "conduction_spin_splitting_coefficient_α_eV_Å": 0}, "ground_state": {"method": "r²SCAN+rVV10", "program": "dft", "energy_above_hull_meV_per_atom": 0, "magnetic_order": "none"}, "notes_on_the_results": {"notes": ["Without the coupling, neither edge is a threefold level that lies clear of the other bands, so no split-off energy is given.", "The remaining notes are on the crystal's structure and ground state.", "The crystal's relaxation began in space group P2_1 with 14 atoms in the primitive cell, and ended within 0.03 Å of the higher symmetry of space group P2_1/m."]}, "run_times": {"this_property": ["r²SCAN single point, 2 runs (14 atoms): 20 s (24 k-points) and 58 s (96 k-points) on 4 vCPUs (Intel Xeon).", "r²SCAN single point with band energies, 2 runs (14 atoms, 24 k-points): 9 s (bands at 41 k-points) and 20 s (bands at 86 k-points) on 16 vCPUs.", "r²SCAN+SOC single point with band energies (14 atoms, 24 k-points, with a search for the band edges over many further k-points): 42 s on 16 vCPUs (Intel Xeon).", "Together these used 24 vCPU-minutes."]}}